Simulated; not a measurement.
{"formula": "CoP2", "space_group": "P2_1/c", "property": "effective masses", "method": {"name": "r²SCAN without spin–orbit coupling or phonons, as the bare bands' conductivity masses, averaged over each edge's carriers at 300 K", "program": "The DFT code and BoltzTraP2 26.3.1", "known_error": "We have no test on the edges of a gap that may lie between d levels, whose masses depend strongly on the functional."}, "notes": ["A carrier's mass is the harmonic mean over directions.", "The distance to the next band is the least at one k-point, among the states within 0.1 eV of the edge.", "Coordinates of k are in the reciprocal axes of the conventional cell."], "caution": "Some of these results are doubtful; see the notes after them.", "values": {"electron_mass_mₑ": 1.2, "electron_masses_by_direction_mₑ": {"at 32° from the normal to the bc plane": 0.58, "at 32° from c": 1.8, "along b": 3.0}, "electron_density_of_states_mass_mₑ": 5.6, "effective_density_of_conduction_states_at_300_K_per_cm3": 3.3e+20, "conduction_bottom_at": "near k = (0.04, 0, 0.22)", "distance_to_the_next_conduction_band_eV": 0.0, "hole_mass_mₑ": 0.61, "hole_masses_by_direction_mₑ": {"at 8° from the normal to the bc plane": 0.29, "along b": 1.2, "at 8° from c": 1.5}, "hole_density_of_states_mass_mₑ": 0.81, "effective_density_of_valence_states_at_300_K_per_cm3": 1.8e+19, "valence_top_at": "zone-boundary point k = (0.5, 0, 0)", "distance_to_the_next_valence_band_eV": 0.45}, "structure": {"cell": {"a": 5.519, "b": 5.523, "c": 5.586, "beta": 114.34}, "sites": [["Co", "4e", 0.2279, 0.0018, 0.2122], ["P", "4e", 0.1605, 0.128, 0.8186], ["P", "4e", 0.3424, 0.6262, 0.1327]], "relaxed_in": "r²SCAN", "starting_structure": "a measured one from the Crystallography Open Database"}, "ground_state": {"method": "r²SCAN", "program": "dft", "energy_above_hull_meV_per_atom": 0, "magnetic_order": "none"}, "notes_on_the_results": {"notes": ["HSE06 puts the conduction bottom at zone-boundary point k = (0.5, 0, 0), so the electrons' masses may differ from these.", "The remaining notes are on the crystal's structure and ground state.", "Learned potentials relaxed some other structures of this formula and put them higher, and DFT didn't calculate them, so one may still be lower.", "At its size, the gap in r²SCAN is typically 20 to 40% too narrow, by our tests, and can be under half the real one."]}, "run_times": {"this_property": ["r²SCAN single point with band energies, 5 runs (12 atoms, 150 k-points): from 7 s (bands at 255 k-points) to 15 s (bands at 279 k-points) on 16 vCPUs, summing to 48 s.", "r²SCAN single point with band energies (12 atoms, 150 k-points, bands at 1 k-point): 13 s on 4 vCPUs (Intel Xeon).", "BoltzTraP2, band interpolation and Boltzmann transport (12 atoms, 4 bands, 602 irreducible k-points): 7 s on 4 vCPUs (AMD EPYC).", "Together these used 14 vCPU-minutes."]}}